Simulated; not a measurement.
{"material": "amorphous SiO₂/largely crystalline HfO₂ with an oxide layer of 50% Mo and 50% Ta", "family": "dipole layers between amorphous silica and largely crystalline hafnia", "design": {"dopant": "Mo", "codopant": "Ta", "share": 50}, "added_cations_1e14_per_cm2": {"Mo": 3.63, "Ta": 3.63}, "method": "Learned potentials made this structure. NEP89 quenched the two films, and PET-MAD relaxed them, and then, with every mass set to 25 u, melted the middle of the stack at 5000 K, held it at 3200 K for 4.5 ps, cooled it to 1400 K in 9 ps and then to 100 K, and relaxed it. r²SCAN at 500 eV (PAW, Γ point, dipole correction) then relaxed it for up to 12 steps, towards 0.12 eV/Å. Atoms tagged 0 stayed where the potentials put them, and those tagged 2 moved as one body. The undoped stacks' and crystalline oxides' values were calculated beforehand in the DFT code, with the same PAW files. A threshold shift is the vacuum step of a blank, which is the same stack with a layer of HfO₂, less this stack's.", "check_against_measurements": "This method missed its check: for six elements, differences between mean shifts were 0.32 V off, where 0.25 was allowed and predicting no change gives 0.44. That supports a large change's direction, and not its size. The other quantities are unchecked. No measured shift was compared for Mo.", "limits": "There is no silicon channel, gate metal or fixed charge, and the layer was put at the interface by hand. The potentials have no explicit long-range electrostatics. PET-MAD's energies favour large dipoles more than r²SCAN's do, so it probably exaggerates differences between layers. The slab's free faces can set its gap. The melt's height is fixed by an assumed volume for each oxide, which the added thickness mostly repeats.", "note": "This is one small glass. Its step scatters from glass to glass by 0.6 to 1.2 V, depending on the layer, so only the mean of many is a prediction. A state's shares are as the DFT code divides it among the atoms, and another division would give other shares.", "zero_of_the_shifts": "The blank only adds HfO₂ to HfO₂, which should shift nothing, yet its vacuum step lies 0.26 ± 0.05 V from that of the stack with no layer, for an unknown cause. So the zero of these shifts is unsure by about that much, and those from the blank were mostly more negative than the measured ones.", "threshold_shift_of_all_cells_V": {"mean": -0.344, "standard_error": 0.074, "cells": 125, "mean_from_the_stack_with_no_layer": -0.078}, "r2SCAN": {"vacuum_step_hafnia_less_silica_eV": -1.147, "slab_gap_eV": 2.969, "highest_filled_state_shares": {"Si": 0.0, "O": 0.95, "Hf": 0.04, "Ta": 0.0, "Mo": 0.0}, "lowest_empty_state_shares": {"Si": 0.0, "O": 0.37, "Hf": 0.02, "Ta": 0.08, "Mo": 0.53}, "threshold_shift_V": 0.185, "largest_force_left_eV_per_angstrom": 0.094, "dopants": {"Mo": {"effective_coordination_number": 3.65, "oxygen_bond_angstrom": 1.77, "share_of_its_oxygens_on_Si": 0.12, "share_of_its_oxygens_on_Hf": 0.31}, "Ta": {"effective_coordination_number": 5.04, "oxygen_bond_angstrom": 1.931, "share_of_its_oxygens_on_Si": 0.26, "share_of_its_oxygens_on_Hf": 0.42}}, "Si_O_Si_bridges": 44, "oxygens_on_one_Si": 8, "O_O_bonds": 0}, "structure_from_the_learned_potentials": {"cell_angstrom": [10.5, 10.5, 30.0], "elements": "Si O Si O O Si Si O Si O O O O Si O Si O O O O Si O Si O O Si Si Si O O O O Si O O Si O O O Si O O O Si O Si O O O O O O O Si Si O O O O O O O Si Si Si O Si O O Si O O Hf Hf Hf Hf Hf O O O Hf Hf O Hf Hf O O O O O O Hf O O O O O O Hf Hf O Hf O O O O O O Hf O O O Hf O Hf O Hf Hf O O O O O Hf O Hf O O O O O Hf Hf O Hf Hf O O O O O O O O Ta Ta O O O O O O Mo O Mo Mo O O O O O Mo O O O Ta O O O O O Ta O O", "tags": "111100101001000000000101111000010101001010100010101100110001111111110011222122222111221121121212111112121112121222121121221212121221122121112122111111111111111111111111111111", "positions_angstrom": [[6.914, 4.75, 8.918], [4.275, 0.134, 13.372], [0.977, 1.903, 11.795], [0.303, 8.292, 10.02], [0.617, 8.298, 5.646], [5.634, 7.336, 8.326], [4.154, 3.727, 10.157], [6.863, 6.361, 8.776], [10.296, 7.046, 10.952], [8.092, 10.269, 7.722], [0.619, 5.64, 5.781], [4.991, 7.874, 9.716], [3.835, 1.949, 5.155], [0.667, 4.243, 6.611], [4.625, 6.351, 7.5], [8.202, 0.136, 6.127], [4.425, 3.103, 7.397], [7.179, 9.641, 5.315], [0.771, 4.534, 8.21], [8.822, 2.155, 8.356], [4.677, 1.736, 8.235], [5.478, 4.282, 9.429], [8.435, 2.931, 6.989], [2.719, 8.894, 9.069], [1.819, 7.16, 14.652], [0.044, 3.309, 14.448], [3.502, 10.43, 11.954], [1.352, 7.004, 6.241], [7.817, 1.752, 6.004], [5.42, 7.312, 5.154], [9.778, 3.491, 6.289], [8.689, 6.886, 10.744], [3.579, 0.453, 5.798], [8.874, 5.08, 12.577], [2.006, 3.444, 6.179], [3.848, 8.888, 10.213], [9.753, 10.49, 5.647], [1.272, 7.04, 7.875], [0.892, 5.595, 18.912], [5.799, 8.831, 5.72], [3.96, 2.19, 9.635], [2.869, 7.014, 5.693], [2.346, 1.034, 11.802], [7.788, 0.97, 8.77], [6.238, 1.427, 8.559], [0.658, 9.84, 6.143], [7.951, 4.457, 10.14], [2.009, 0.063, 5.589], [0.579, 5.706, 10.488], [0.725, 9.852, 7.752], [7.975, 0.516, 10.289], [8.606, 9.299, 12.207], [3.978, 0.544, 7.376], [3.627, 3.347, 6.001], [9.892, 5.946, 13.542], [4.498, 10.351, 10.625], [5.976, 8.555, 7.313], [4.214, 4.76, 5.402], [7.401, 4.099, 7.512], [0.487, 4.826, 14.05], [8.878, 9.281, 15.047], [4.354, 3.864, 11.747], [7.953, 5.565, 11.341], [1.266, 4.447, 9.765], [8.804, 0.314, 11.643], [2.871, 4.618, 9.728], [1.2, 8.521, 8.68], [6.416, 5.701, 11.901], [4.566, 9.791, 5.237], [4.319, 6.324, 5.897], [10.291, 0.863, 11.423], [0.969, 3.1, 10.682], [6.899, 4.468, 23.314], [9.487, 2.715, 24.413], [4.236, 9.717, 24.406], [0.264, 2.648, 20.648], [9.489, 9.715, 24.41], [8.34, 0.968, 24.838], [5.49, 6.216, 22.83], [2.768, 6.217, 23.025], [1.653, 4.468, 23.317], [5.169, 6.55, 20.69], [1.587, 4.452, 21.153], [4.002, 8.052, 17.818], [9.486, 6.214, 24.412], [5.53, 4.471, 24.789], [4.216, 0.572, 20.422], [6.077, 4.697, 17.146], [0.28, 7.97, 24.779], [0.52, 9.778, 19.6], [1.495, 7.91, 21.206], [1.653, 7.968, 23.309], [7.816, 9.738, 19.784], [8.338, 4.468, 24.841], [4.122, 8.37, 20.916], [0.279, 4.463, 24.787], [3.711, 5.17, 14.082], [6.563, 1.062, 21.268], [2.842, 4.587, 19.473], [5.346, 2.635, 20.706], [9.587, 3.01, 18.868], [6.902, 7.963, 23.311], [1.496, 3.096, 18.867], [2.766, 2.72, 23.029], [4.578, 1.967, 16.112], [4.301, 9.544, 16.264], [8.089, 1.035, 12.938], [0.241, 2.71, 22.831], [2.549, 9.778, 20.581], [8.02, 6.214, 23.019], [6.651, 7.923, 21.25], [5.487, 2.726, 22.83], [6.903, 0.968, 23.311], [2.766, 9.719, 23.018], [9.5, 9.822, 20.887], [5.529, 0.969, 24.778], [7.665, 5.88, 16.112], [5.778, 9.755, 20.659], [8.34, 7.961, 24.838], [9.494, 4.587, 20.811], [8.015, 2.72, 23.024], [3.089, 7.972, 24.836], [3.829, 6.366, 19.04], [4.236, 2.719, 24.415], [9.271, 7.62, 20.464], [1.65, 0.968, 23.311], [6.551, 0.302, 14.754], [3.089, 0.966, 24.837], [6.903, 6.064, 19.482], [0.238, 9.719, 22.825], [5.53, 7.968, 24.782], [7.738, 7.876, 18.928], [7.978, 4.296, 19.558], [3.089, 4.471, 24.846], [4.238, 6.218, 24.415], [0.215, 6.299, 20.74], [5.489, 9.714, 22.822], [4.288, 4.59, 20.885], [5.672, 8.588, 18.853], [6.789, 4.071, 21.171], [0.245, 6.213, 22.832], [7.164, 2.373, 16.317], [0.28, 0.963, 24.785], [8.012, 9.715, 23.029], [5.37, 4.741, 13.193], [7.339, 2.071, 14.469], [0.759, 2.378, 13.34], [0.023, 7.104, 12.575], [6.658, 8.096, 13.911], [5.972, 2.952, 13.596], [8.929, 3.089, 14.376], [9.417, 1.242, 20.97], [4.049, 0.436, 15.225], [2.739, 9.407, 18.634], [0.783, 8.907, 17.834], [7.671, 9.454, 13.891], [4.225, 3.134, 18.786], [7.25, 7.479, 17.027], [9.674, 8.145, 17.966], [1.626, 1.058, 21.21], [8.954, 5.016, 17.561], [2.772, 6.035, 15.451], [4.204, 6.813, 16.196], [2.01, 4.917, 16.67], [3.074, 8.832, 11.691], [0.227, 4.082, 17.713], [2.406, 0.688, 15.202], [0.596, 10.125, 16.71], [0.29, 3.115, 16.053], [9.111, 6.404, 14.862], [6.702, 2.667, 19.032], [5.659, 2.988, 17.443], [6.434, 5.31, 14.609], [1.931, 7.638, 17.186]]}, "structure_after_r2SCAN": {"cell_angstrom": [10.5, 10.5, 30.0], "elements": "Si O Si O O Si Si O Si O O O O Si O Si O O O O Si O Si O O Si Si Si O O O O Si O O Si O O O Si O O O Si O Si O O O O O O O Si Si O O O O O O O Si Si Si O Si O O Si O O Hf Hf Hf Hf Hf O O O Hf Hf O Hf Hf O O O O O O Hf O O O O O O Hf Hf O Hf O O O O O O Hf O O O Hf O Hf O Hf Hf O O O O O Hf O Hf O O O O O Hf Hf O Hf Hf O O O O O O O O Ta Ta O O O O O O Mo O Mo Mo O O O O O Mo O O O Ta O O O O O Ta O O", "tags": "111100101001000000000101111000010101001010100010101100110001111111110011222122222111221121121212111112121112121222121121221212121221122121112122111111111111111111111111111111", "positions_angstrom": [[6.955, 4.758, 8.919], [4.59, 0.279, 13.168], [1.115, 1.937, 11.721], [0.382, 8.377, 9.997], [0.617, 8.298, 5.646], [5.634, 7.336, 8.326], [4.197, 3.759, 10.15], [6.863, 6.361, 8.776], [10.38, 7.117, 10.883], [8.092, 10.269, 7.722], [0.619, 5.64, 5.781], [5.017, 7.856, 9.726], [3.835, 1.949, 5.155], [0.667, 4.243, 6.611], [4.625, 6.351, 7.5], [8.202, 0.136, 6.127], [4.425, 3.103, 7.397], [7.179, 9.641, 5.315], [0.771, 4.534, 8.21], [8.822, 2.155, 8.356], [4.677, 1.736, 8.235], [5.544, 4.25, 9.432], [8.435, 2.931, 6.989], [2.778, 8.885, 9.008], [2.067, 7.35, 14.442], [0.257, 3.432, 14.318], [3.678, 10.524, 11.845], [1.352, 7.004, 6.241], [7.817, 1.752, 6.004], [5.42, 7.312, 5.154], [9.778, 3.491, 6.289], [8.777, 6.967, 10.643], [3.579, 0.453, 5.798], [8.971, 5.212, 12.504], [2.006, 3.444, 6.179], [3.9, 8.92, 10.155], [9.753, 10.49, 5.647], [1.272, 7.04, 7.875], [1.175, 5.858, 18.722], [5.799, 8.831, 5.72], [3.968, 2.225, 9.632], [2.869, 7.014, 5.693], [2.494, 1.095, 11.742], [7.788, 0.97, 8.77], [6.238, 1.427, 8.559], [0.658, 9.84, 6.143], [8.036, 4.506, 10.11], [2.009, 0.063, 5.589], [0.661, 5.769, 10.446], [0.725, 9.852, 7.752], [8.03, 0.541, 10.289], [8.761, 9.366, 12.174], [3.978, 0.544, 7.376], [3.627, 3.347, 6.001], [10.058, 6.036, 13.426], [4.571, 10.396, 10.45], [5.976, 8.555, 7.313], [4.214, 4.76, 5.402], [7.401, 4.099, 7.512], [0.683, 4.918, 13.819], [9.168, 9.45, 14.994], [4.411, 3.925, 11.738], [8.044, 5.661, 11.264], [1.34, 4.501, 9.733], [8.957, 0.369, 11.584], [2.945, 4.679, 9.681], [1.25, 8.537, 8.646], [6.501, 5.821, 11.793], [4.566, 9.791, 5.237], [4.319, 6.324, 5.897], [10.442, 0.894, 11.307], [1.076, 3.153, 10.642], [7.236, 4.738, 23.112], [9.823, 2.985, 24.211], [4.573, 9.987, 24.203], [0.576, 2.901, 20.461], [9.825, 9.984, 24.208], [8.676, 1.238, 24.636], [5.827, 6.486, 22.628], [3.105, 6.487, 22.823], [1.989, 4.738, 23.114], [5.505, 6.791, 20.499], [1.911, 4.726, 20.957], [4.341, 8.298, 17.644], [9.822, 6.484, 24.21], [5.867, 4.74, 24.587], [4.553, 0.835, 20.204], [6.294, 4.92, 17.011], [0.616, 8.24, 24.577], [0.85, 10.041, 19.374], [1.812, 8.182, 20.997], [1.989, 8.238, 23.107], [8.158, 9.998, 19.596], [8.675, 4.738, 24.638], [4.457, 8.637, 20.691], [0.616, 4.733, 24.584], [3.926, 5.328, 14.055], [6.896, 1.332, 21.068], [3.157, 4.845, 19.28], [5.654, 2.878, 20.524], [9.875, 3.248, 18.713], [7.238, 8.233, 23.108], [1.783, 3.359, 18.682], [3.102, 2.99, 22.827], [4.829, 2.187, 15.925], [4.581, 9.777, 16.079], [8.315, 1.129, 12.882], [0.578, 2.98, 22.628], [2.884, 10.041, 20.368], [8.357, 6.484, 22.817], [6.985, 8.185, 21.039], [5.823, 2.996, 22.627], [7.239, 1.238, 23.109], [3.102, 9.988, 22.815], [9.846, 10.076, 20.69], [5.865, 1.239, 24.576], [7.862, 6.072, 15.972], [6.122, 10.022, 20.454], [8.676, 8.23, 24.636], [9.804, 4.86, 20.628], [8.352, 2.989, 22.822], [3.426, 8.241, 24.634], [4.149, 6.618, 18.857], [4.573, 2.989, 24.213], [9.592, 7.875, 20.266], [1.987, 1.237, 23.109], [6.785, 0.442, 14.708], [3.426, 1.236, 24.634], [7.21, 6.318, 19.294], [0.575, 9.989, 22.623], [5.867, 8.238, 24.58], [8.06, 8.129, 18.747], [8.285, 4.535, 19.379], [3.425, 4.741, 24.644], [4.574, 6.488, 24.213], [0.528, 6.56, 20.55], [5.825, 9.983, 22.62], [4.598, 4.847, 20.688], [6.014, 8.859, 18.645], [7.095, 4.348, 20.985], [0.582, 6.483, 22.63], [7.412, 2.553, 16.208], [0.616, 1.233, 24.582], [8.349, 9.985, 22.826], [5.523, 4.835, 13.106], [7.557, 2.219, 14.362], [0.912, 2.411, 13.262], [0.138, 7.225, 12.484], [6.962, 8.162, 14.034], [6.183, 3.044, 13.446], [9.141, 3.231, 14.268], [9.752, 1.487, 20.807], [4.34, 0.651, 15.023], [3.061, 9.652, 18.42], [1.115, 9.147, 17.626], [7.909, 9.568, 13.894], [4.486, 3.338, 18.626], [7.552, 7.704, 16.859], [10.011, 8.393, 17.765], [1.956, 1.322, 21.001], [9.202, 5.248, 17.418], [3.031, 6.325, 15.356], [4.53, 7.083, 16.011], [2.265, 5.161, 16.527], [3.212, 8.927, 11.663], [0.504, 4.337, 17.548], [2.692, 0.867, 14.942], [0.913, 10.352, 16.49], [0.56, 3.322, 15.913], [9.374, 6.503, 14.786], [6.984, 2.918, 18.862], [5.912, 3.2, 17.285], [6.662, 5.381, 14.468], [2.263, 7.858, 16.974]]}, "run_times": ["melt and quench of 2 cells with the learned potential PET-MAD, 64 runs (174 atoms): 3,138 to 5,772 s each on 4 vCPUs (AMD EPYC, Intel Xeon).", "r²SCAN relaxation, 128 runs (174 atoms): 139 to 947 s each on 16 vCPUs (AMD EPYC, Intel Xeon).", "HSE06 single point, 4 runs (174 atoms): 534 to 1,585 s each on 16 vCPUs (AMD EPYC, Intel Xeon)."]}